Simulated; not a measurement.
{"formula": "Na2BaNpBr8", "space_group": "P2/m", "property": "magnetic ground state among collinear orders", "method": {"name": "r²SCAN+rVV10", "program": "dft", "known_error": "On compounds of Ce, Yb and the actinides in our tests, it told rightly whether a magnet has a net moment or is an antiferromagnet in 29 of 41, and gave moments to 30 of 43 that have no magnetic order."}, "notes": ["The moments are spins alone, and a site's is that within a sphere whose radius is about 0.4 of its atom's shortest bond.", "A label such as Br2 counts that element's sites, in the structure's order.", "The values with spin–orbit coupling rest on a further run, with no atom moved and the spins started along c. All the others leave it out. A small change in an actinide's spin doesn't show that the coupling matters little.", "A partly filled 5f shell has several states in r²SCAN, and a calculation can end in one that is up to 0.1 eV per atom above the lowest, with another gap and another ranking of the magnetic orders.", "The moments on neptunium are the spins alone, without the orbital moment, which opposes the spin and is usually as large or larger. The real moments on neptunium, and their order, may be quite different, or they may vanish.", "r²SCAN puts the filled 5f levels of neptunium too high and the empty ones too low, so the real gap may be much wider than r²SCAN's, as it was by 1.5 to 2 eV in our tests of three dioxides."], "caution": "Some of these results are doubtful; see the notes after them.", "values": {"magnetic_order": "antiferromagnetic", "kind_of_order_is_decided_in_this_method": false, "net_moment_μB_per_formula_unit": 0.0, "site_moments_μB": {"Np": [2.97, -2.97], "Br2": [0.03, -0.03]}, "with_spin_orbit": {"sizes_of_spin_moments_μB": {"Np": 2.82}}, "without_it_on_the_same_k_points": {"sizes_of_spin_moments_μB": {"Np": 2.97}}, "list_of_orders": [{"order": "the ground state's order (spins opposed in all of the Np–Np pairs at 6.70 Å, none at 6.82 Å and all at 9.18 Å)", "energy_meV_per_magnetic_atom": -0.9}, {"order": "spins opposed in all of the Np–Np pairs at 6.70 Å, none at 6.82 Å and none at 9.18 Å", "energy_meV_per_magnetic_atom": -0.9}, {"order": "spins opposed in none of the Np–Np pairs at 6.70 Å, none at 6.82 Å and all at 9.18 Å", "energy_meV_per_magnetic_atom": -0.4}, {"order": "spins opposed in none of the Np–Np pairs at 6.70 Å, all at 6.82 Å and all at 9.18 Å", "energy_meV_per_magnetic_atom": -0.4}, {"order": "parallel spins", "energy_meV_per_magnetic_atom": 0}]}, "structure": {"cell": {"a": 6.696, "b": 9.182, "c": 6.821, "beta": 90.82}, "sites": [["Na", "2i", 0, 0.2411, 0], ["Ba", "1g", 0.5, 0, 0.5], ["Np", "1h", 0.5, 0.5, 0.5], ["Br", "2m", 0.237, 0, 0.1279], ["Br", "2n", 0.2569, 0.5, 0.1701], ["Br", "4o", 0.2565, 0.2854, 0.6539]], "relaxed_in": "r²SCAN+rVV10", "starting_structure": "a calculated one from the Alexandria database"}, "ground_state": {"method": "r²SCAN+rVV10", "program": "dft", "energy_above_hull_meV_per_atom": 70}, "notes_on_the_results": {"notes": ["By their coarse meshes of k-points, the list's energies can be several meV off.", "The lowest orders that were compared lie within 1 meV per magnetic atom of each other, so in this method the crystal would order only below about 10 K, if at all, unless other pairs of spins couple more strongly.", "The magnetic order is undecided, since the lowest states are too close to rank with confidence. One of them has a net moment of 3.0 μB per formula unit, and the values are for another. Spins are opposed in all of the Np–Np pairs at 6.70 Å and in none at 6.82 Å. The spins form alternating (110) layers, 5.4 Å apart. With its spins parallel, the net moment is 3.00 μB per formula unit, which counts the spin outside the spheres too.", "This is the lowest state found from nine collinear starts. The list's distances and energies, per Np, are from rougher runs with fewer k-points, on the structure relaxed from parallel spins. With the full k-points, and relaxed only where that promised a gain, this state lies 0.4 meV per Np below parallel spins. Relaxing this order promised next to no gain, so its structure is the one to which the parallel start relaxed. The gap depends on the order: in r²SCAN+rVV10 and on the same k-points, another state, with a net moment of 3.0 μB per formula unit, has a gap that is 0.07 eV narrower. The list leaves out further states, from −0.4 up."]}}